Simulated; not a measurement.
{"formula": "ZnCrF5", "space_group": "P2_1/c", "property": "relaxed structure and formation energy", "method": {"name": "r²SCAN+U (U = 1 eV on Cr)", "program": "dft", "known_error": "On oxides and halides with a U in our tests, it missed measured formation enthalpies by 0.03 eV per atom and volumes by 1% on average. Its competing phases and elements may have used any of our builds. Put on one zero, their energies agreed within 0.13 meV per atom in nine of ten, but about one magnetic run in fifty ended in another state."}, "notes": ["A learned potential took the relaxation's first steps, and DFT finished it. No distortion of lower symmetry was looked for, except any that an order of spins or orbitals brings, so the crystal may be unstable against one.", "The hull is built from a list of measured and predicted phases of these elements, in the same method. Most of those were relaxed by a learned potential and then loosely by DFT, which in a few left the potential's cell as it was.", "The energies of the metals with a U, and of O₂, F₂ and Cl₂, each have a shift that is fitted to measured formation enthalpies.", "In our tests on fluorides of Cr and Co, the method favoured the metal's higher valence by about 0.2 eV per metal atom, which bears on the energy above the hull.", "A label such as F1 counts that element's sites, in the structure's order.", "The formation energy is relative to hcp Zn, Cr's fitted energy and F₂'s fitted energy.", "In our tests on five chlorides and bromides, the gap in r²SCAN with a U was up to 1.5 eV too narrow. We have tested no fluoride, whose gap may be several eV too narrow.", "r²SCAN+U can choose the wrong magnetic order, or give one to a crystal that really has none."], "caution": "Some of these results are doubtful; see the notes after them.", "structure": {"cell": {"a": 5.048, "b": 9.684, "c": 7.326, "beta": 109.04}, "sites": [["Zn", "4e", -0.0113, -0.004, 0.2671], ["Cr", "4e", 0.4083, 0.2427, 0.1216], ["F", "4e", 0.0987, 0.1197, 0.0876], ["F", "4e", 0.1596, 0.1069, 0.5156], ["F", "4e", 0.2707, 0.6439, 0.837], ["F", "4e", 0.3631, 0.5895, 0.278], ["F", "4e", 0.3804, 0.1911, 0.863]], "relaxed_in": "r²SCAN+U (U = 1 eV on Cr)", "before_relaxation": {"source": "a calculated one from the Alexandria database", "space_group": "P2_1/c", "cell": {"a": 5.233, "b": 9.907, "c": 7.574, "beta": 108.16}, "sites": [["Zn", "4e", 0.0107, 0.0094, 0.2817], ["Cr", "4e", 0.4233, 0.2447, 0.1298], ["F", "4e", 0.1264, 0.1192, 0.0995], ["F", "4e", 0.1657, 0.1072, 0.5333], ["F", "4e", 0.2716, 0.6359, 0.8329], ["F", "4e", 0.3412, 0.5944, 0.2809], ["F", "4e", 0.4014, 0.2025, 0.8736]]}}, "values": {"formation_energy_eV_per_atom": -2.806, "energy_above_hull_meV_per_atom": 50, "band_gap_eV": 3.18, "gap_is_direct": true, "least_direct_gap_eV": 3.18, "density_g_per_cm3": 4.17, "volume_Å3_per_atom": 12.09, "magnetic_order": "ferromagnetic", "kind_of_order_is_decided_in_this_method": false, "net_moment_μB_per_formula_unit": 3.0, "dimensions_of_bonding": 3, "is_polar": false, "nearest_neighbours_Å": {"Cr–F": 1.88, "Zn–F": 1.91}, "neighbours": {"Zn": "6 F (5 at 1.91 to 2.21 and 1 at 2.55 Å) [1 more F at 2.73 Å]", "Cr": "6 F at 1.88 to 1.93 Å [CrF₆ octahedron, angles 83 to 97°]", "F1, F3 and F4": "1 Cr at 1.88 to 1.92 Å and 1 Zn at 1.91 to 1.99 Å (Cr–F–Zn 133 to 167°)", "F2": "1 Cr at 1.91 Å and 2 Zn at 2.05 and 2.21 Å", "F5": "2 Cr at 1.92 and 1.93 Å (145° apart) and 1 Zn at 2.55 Å"}, "shortest_distances_of_other_pairs_Å": {"Zn–Zn": 3.38, "Zn–Cr": 3.43, "Cr–Cr": 3.67}, "lowest_mixture_of_other_formulas": [{"formula": "CrF3", "space_group": "R-3c", "share_of_atoms": 0.571, "formation_energy_eV_per_atom": -3.044, "structure_is_from": "the Materials Project"}, {"formula": "ZnF2", "space_group": "P4_2/mnm", "share_of_atoms": 0.429, "formation_energy_eV_per_atom": -2.605, "structure_is_from": "the Materials Project"}], "energy_above_that_mixture_meV_per_atom": 50}, "notes_on_the_results": {"notes": ["The lowest orders that were compared lie within 1 meV per magnetic atom of each other, so in this method the crystal would order only below about 10 K, if at all, unless other pairs of spins couple more strongly.", "Through its 6 F, Zn shares edges with 1 Zn and 1 Cr, and corners with 5 Cr. Through its 6 F, Cr shares an edge with 1 Zn, and corners with 5 Zn and 2 Cr (Cr–F–Cr 145°).", "Another structure of this formula, one from the Materials Project in space group C2/c, lies 2 meV per atom below the crystal, which counts as a tie, and has nearly the same volume.", "The magnetic order is undecided, since the lowest states are too close to rank with confidence.", "The gap depends on the order: in r²SCAN+U and on the same k-points, another state, with opposed spins and no net moment, has a gap that is 0.07 eV wider.", "Occupations of the d shells' natural orbitals, out of 1 for each spin, with U = 1 eV on Cr: Cr, majority 0.97 × 3, 0.24, 0.23 and minority 0.20, 0.18, 0.09, 0.08 × 2.", "The band gap is direct, at Γ. Both edges of the gap belong to the majority spin."]}, "run_times": {"relaxation_and_ground_state": ["The learned potential PET-OMat, first guess at the structure, which DFT may not use (28 atoms): 8 s on 4 vCPUs (AMD EPYC).", "r²SCAN+U single point, 24 runs (spin-polarised): from 10 s (28 atoms, 36 k-points, light settings) to 59 s (28 atoms, 120 k-points) on 16 vCPUs (AMD EPYC), summing to 7.8 min.", "r²SCAN+U single point (28 atoms, 36 k-points, light settings): 22 s on 4 vCPUs (AMD EPYC).", "r²SCAN+U relaxation (28 atoms, 36 k-points, spin-polarised, 8 steps): 31 s on 16 vCPUs (AMD EPYC).", "r²SCAN+U single point with band energies, 2 runs (28 atoms, 120 k-points, spin-polarised): 29 s (bands at 24 k-points) and 45 s (bands at 78 k-points) on 16 vCPUs (AMD EPYC).", "Together these used 2.6 vCPU-hours."]}}